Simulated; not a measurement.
{"formula": "Sr6SbSe4", "space_group": "Cmcm", "property": "Bader charges", "method": {"name": "r²SCAN+rVV10, with Bader's analysis of the density", "program": "our DFT code", "known_error": "In our tests on over 100 crystals, our DFT code's and VASP's mean charges of an element differed by 0.01 e in the median, and by about 0.3 e at most, in perchlorates, where our DFT code's match a calculation with all the electrons."}, "notes": ["Sites are numbered by element in the order of the structure's list, and are given only where an element's atoms differ by 0.05 e or more.", "A Bader charge is not an oxidation state: in a salt it's usually smaller, and in an alloy it also counts how the atoms share the space.", "Our own script averages the atoms' charges, and gives any maximum of the density on a bond between two like atoms of a non-metal or metalloid to those atoms.", "Electrons between the atoms, as in an electride, count as an atom's unless the density has a maximum there.", "The values leave out spin–orbit coupling.", "The remaining notes are on the crystal's structure and ground state.", "r²SCAN+rVV10 can give a metal moments that are too large, or that the real one lacks, and can choose the wrong order."], "caution": "The crystal's structure or ground state is in some doubt; see the notes after the results.", "structure": {"cell": {"a": 4.493, "b": 14.499, "c": 22.288}, "sites": [["Sr", "4a", 0, 0, 0], ["Sr", "4c", 0, 0.1703, 0.25], ["Sr", "8f", 0, 0.2715, 0.5866], ["Sr", "8f", 0, 0.4559, 0.1659], ["Sb", "4c", 0, 0.838, 0.25], ["Se", "8f", 0, 0.0925, 0.1226], ["Se", "8f", 0, 0.3621, 0.0421]], "relaxed_in": "r²SCAN+rVV10", "starting_structure": "a calculated one from the Alexandria database"}, "values": {"mean_charges_e": {"Sr": 1.42, "Sb": -2.07, "Se": -1.53}, "charges_of_unlike_sites_e": {"Sr1": 1.5, "Sr2": 1.33, "Sr3": 1.5, "Sr4": 1.35}, "mean_basin_volumes_Å3": {"Sr": 21.4, "Sb": 60.6, "Se": 41.8}, "electrons_outside_the_atoms_per_formula_unit": 0.32}, "ground_state": {"method": "r²SCAN+rVV10", "program": "our DFT code", "energy_above_hull_meV_per_atom": 45, "magnetic_order": "ferromagnetic", "kind_of_order_is_decided_in_this_method": false}, "notes_on_the_results": {"notes": ["The density has maxima away from the nuclei, whose 0.32 electrons per formula unit belong to no atom.", "The remaining notes are on the crystal's structure and ground state.", "The magnetic order is undecided, since a rougher run with opposed spins, which are slight within the atomic spheres, ended near or below parallel spins and wasn't followed up.", "The ground state's bands, in r²SCAN+rVV10, touch or overlap only slightly, and that functional can close a real gap."]}, "run_times": {"this_property": ["Our DFT code, r²SCAN+rVV10 single point with Bader charges (22 atoms, 160 k-points, spin-polarised): 4.1 min on 16 vCPUs (Intel Xeon)."]}}